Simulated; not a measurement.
{"formula": "C13H16ClN3O2S", "space_group": "P-1", "property": "electric field gradients and quadrupole couplings", "method": {"name": "r²SCAN+rVV10", "program": "dft", "known_error": "In our tests on 74 crystals, 83 quadrupole couplings of various elements lay typically 10% from the measured ones, and within 25% four times in five, though small ones can be far off."}, "notes": ["The gradients are for atoms at rest. Vzz is the tensor's principal value of largest size. A coupling is the size of eQVzz/h, for the isotope's tabulated quadrupole moment Q (Stone, IAEA, INDC(NDS)-0833, 2021). A site's number counts its element's sites in the structure's order.", "Our tests had no ²H, and no ¹⁴N in a molecule. Where water or a CH₃, NH₃ or NH₄ group turns, a measured coupling is an average, and can be far smaller.", "The remaining notes are on the crystal's structure and ground state.", "In a crystal of molecules, the gap in r²SCAN+rVV10 was typically 35 to 45% narrower than by G₀W₀ in our tests."], "caution": "Some of these results are doubtful; see the notes after them.", "structure": {"cell": {"a": 4.781, "b": 9.366, "c": 15.768, "alpha": 79.22, "beta": 85.88, "gamma": 84.5}, "sites": [["C", "2i", 0.0628, 0.0245, 0.1717], ["C", "2i", 0.0728, 0.8733, 0.7015], ["C", "2i", 0.1042, 0.0308, 0.2571], ["C", "2i", 0.1256, 0.3058, 0.7198], ["C", "2i", 0.1537, 0.8907, 0.8726], ["C", "2i", 0.2257, 0.4545, 0.6965], ["C", "2i", 0.3243, 0.3367, 0.9774], ["C", "2i", 0.2877, 0.785, 0.7452], ["C", "2i", 0.304, 0.6354, 0.5684], ["C", "2i", 0.3284, 0.7964, 0.8304], ["C", "2i", 0.3802, 0.5205, 0.7435], ["C", "2i", 0.4673, 0.4602, 0.8321], ["C", "2i", 0.4734, 0.6702, 0.7059], ["H", "2i", 0.042, 0.8702, 0.6344], ["H", "2i", 0.0437, 0.4726, 0.5791], ["H", "2i", 0.0678, 0.411, 0.8705], ["H", "2i", 0.1042, 0.6878, 0.2729], ["H", "2i", 0.19, 0.3939, 0.0215], ["H", "2i", 0.0771, 0.1301, 0.5202], ["H", "2i", 0.1908, 0.2457, 0.6676], ["H", "2i", 0.2095, 0.246, 0.7796], ["H", "2i", 0.1861, 0.9001, 0.9385], ["H", "2i", 0.2717, 0.9621, 0.291], ["H", "2i", 0.3931, 0.0942, 0.5378], ["H", "2i", 0.2854, 0.2211, 0.9921], ["H", "2i", 0.3103, 0.3265, 0.2764], ["H", "2i", 0.5432, 0.348, 0.9876], ["H", "2i", 0.4131, 0.223, 0.4226], ["H", "2i", 0.501, 0.7309, 0.8634], ["O", "2i", 0.2507, 0.0799, 0.5001], ["O", "2i", 0.2918, 0.5257, 0.1474], ["N", "2i", 0.1597, 0.5255, 0.6136], ["N", "2i", 0.2707, 0.3982, 0.8883], ["N", "2i", 0.4742, 0.6953, 0.612], ["S", "2i", 0.2708, 0.6888, 0.4602], ["Cl", "2i", 0.2818, 0.9064, 0.1184]], "relaxed_in": "r²SCAN+rVV10", "starting_structure": "a measured one from the Crystallography Open Database"}, "values": {"sites": {"C1": {"Vzz_1e21_V_per_m2": -3.53, "asymmetry": 0.81}, "C2": {"Vzz_1e21_V_per_m2": 2.8, "asymmetry": 0.09}, "C3": {"Vzz_1e21_V_per_m2": 2.48, "asymmetry": 0.22}, "C4": {"Vzz_1e21_V_per_m2": 1.15, "asymmetry": 0.45}, "C5": {"Vzz_1e21_V_per_m2": 2.59, "asymmetry": 0.25}, "C6": {"Vzz_1e21_V_per_m2": -3.04, "asymmetry": 0.36}, "C7": {"Vzz_1e21_V_per_m2": 2.96, "asymmetry": 0.17}, "C8": {"Vzz_1e21_V_per_m2": 2.67, "asymmetry": 0.39}, "C9": {"Vzz_1e21_V_per_m2": 2.69, "asymmetry": 0.48}, "C10": {"Vzz_1e21_V_per_m2": 2.82, "asymmetry": 0.01}, "C11": {"Vzz_1e21_V_per_m2": -0.75, "asymmetry": 0.53}, "C12": {"Vzz_1e21_V_per_m2": 3.18, "asymmetry": 0.36}, "C13": {"Vzz_1e21_V_per_m2": 2.76, "asymmetry": 0.5}, "H1": {"Vzz_1e21_V_per_m2": 2.83, "asymmetry": 0.07, "isotope": "2H", "quadrupole_coupling_size_MHz": 0.195, "highest_NQR_line_MHz": 0.15}, "H2": {"Vzz_1e21_V_per_m2": 3.06, "asymmetry": 0.21, "isotope": "2H", "quadrupole_coupling_size_MHz": 0.211, "highest_NQR_line_MHz": 0.17}, "H3": {"Vzz_1e21_V_per_m2": 3.04, "asymmetry": 0.2, "isotope": "2H", "quadrupole_coupling_size_MHz": 0.21, "highest_NQR_line_MHz": 0.168}, "H4": {"Vzz_1e21_V_per_m2": 2.76, "asymmetry": 0.03, "isotope": "2H", "quadrupole_coupling_size_MHz": 0.191, "highest_NQR_line_MHz": 0.145}, "H5": {"Vzz_1e21_V_per_m2": 2.71, "asymmetry": 0.08, "isotope": "2H", "quadrupole_coupling_size_MHz": 0.187, "highest_NQR_line_MHz": 0.144}, "H6": {"Vzz_1e21_V_per_m2": 3.73, "asymmetry": 0.12, "isotope": "2H", "quadrupole_coupling_size_MHz": 0.258, "highest_NQR_line_MHz": 0.201}, "H7": {"Vzz_1e21_V_per_m2": 2.76, "asymmetry": 0.04, "isotope": "2H", "quadrupole_coupling_size_MHz": 0.19, "highest_NQR_line_MHz": 0.145}, "H8": {"Vzz_1e21_V_per_m2": 2.83, "asymmetry": 0.04, "isotope": "2H", "quadrupole_coupling_size_MHz": 0.195, "highest_NQR_line_MHz": 0.149}, "H9": {"Vzz_1e21_V_per_m2": 2.86, "asymmetry": 0.07, "isotope": "2H", "quadrupole_coupling_size_MHz": 0.197, "highest_NQR_line_MHz": 0.152}, "H10": {"Vzz_1e21_V_per_m2": 2.87, "asymmetry": 0.07, "isotope": "2H", "quadrupole_coupling_size_MHz": 0.199, "highest_NQR_line_MHz": 0.152}, "H11": {"Vzz_1e21_V_per_m2": 4.1, "asymmetry": 0.1, "isotope": "2H", "quadrupole_coupling_size_MHz": 0.283, "highest_NQR_line_MHz": 0.219}, "H12": {"Vzz_1e21_V_per_m2": 2.72, "asymmetry": 0.06, "isotope": "2H", "quadrupole_coupling_size_MHz": 0.188, "highest_NQR_line_MHz": 0.144}, "H13": {"Vzz_1e21_V_per_m2": 2.58, "asymmetry": 0.06, "isotope": "2H", "quadrupole_coupling_size_MHz": 0.178, "highest_NQR_line_MHz": 0.136}, "H14": {"Vzz_1e21_V_per_m2": 2.76, "asymmetry": 0.05, "isotope": "2H", "quadrupole_coupling_size_MHz": 0.191, "highest_NQR_line_MHz": 0.146}, "H15": {"Vzz_1e21_V_per_m2": 2.79, "asymmetry": 0.22, "isotope": "2H", "quadrupole_coupling_size_MHz": 0.193, "highest_NQR_line_MHz": 0.155}, "H16": {"Vzz_1e21_V_per_m2": 2.83, "asymmetry": 0.07, "isotope": "2H", "quadrupole_coupling_size_MHz": 0.196, "highest_NQR_line_MHz": 0.15}, "O1": {"Vzz_1e21_V_per_m2": -14.3, "asymmetry": 0.83, "isotope": "17O", "quadrupole_coupling_size_MHz": 8.84, "highest_NQR_line_MHz": 2.4}, "O2": {"Vzz_1e21_V_per_m2": -14.0, "asymmetry": 0.5, "isotope": "17O", "quadrupole_coupling_size_MHz": 8.64, "highest_NQR_line_MHz": 2.48}, "N1": {"Vzz_1e21_V_per_m2": -7.15, "asymmetry": 0.36, "isotope": "14N", "quadrupole_coupling_size_MHz": 3.54, "highest_NQR_line_MHz": 2.97}, "N2": {"Vzz_1e21_V_per_m2": -7.04, "asymmetry": 0.45, "isotope": "14N", "quadrupole_coupling_size_MHz": 3.48, "highest_NQR_line_MHz": 3.0}, "N3": {"Vzz_1e21_V_per_m2": -7.24, "asymmetry": 0.48, "isotope": "14N", "quadrupole_coupling_size_MHz": 3.58, "highest_NQR_line_MHz": 3.11}, "S": {"Vzz_1e21_V_per_m2": 21.6, "asymmetry": 0.46, "isotope": "33S", "quadrupole_coupling_size_MHz": 36.3, "highest_NQR_line_MHz": 18.8}, "Cl": {"Vzz_1e21_V_per_m2": 34.4, "asymmetry": 0.08, "Vzz_axis": "towards a neighbouring C", "isotope": "35Cl", "quadrupole_coupling_size_MHz": 67.9, "highest_NQR_line_MHz": 34.0}}}, "ground_state": {"method": "r²SCAN+rVV10", "program": "dft", "energy_above_hull_meV_per_atom": 197, "magnetic_order": "none"}, "notes_on_the_results": {"notes": ["By Löwdin's projections, Cl's p orbital along the axis of Vzz holds 1.28 electrons, and the two across it 1.94 each on average. These counts move charge from anions to cations, so they compare only between sites with like neighbours, and to about 0.03 electron. In our tests such counts followed large changes of a gradient, but not always those of about 10%.", "Where the asymmetry is near 1, Vzz's sign and axis say little.", "The remaining notes are on the crystal's structure and ground state.", "Its volume ends 7% smaller than in the measured structure from which it began. The calculation leaves out thermal and zero-point expansion."]}, "run_times": {"this_property": ["r²SCAN+rVV10 single point with electric field gradients (72 atoms, 64 k-points): 25 s on 16 vCPUs (Intel Xeon).", "r²SCAN+rVV10 single point (72 atoms, 64 k-points): 73 s on 16 vCPUs (Intel Xeon).", "Together these used 26 vCPU-minutes."]}}